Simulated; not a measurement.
{"reaction": "Al(OiPr)3 → Al(OiPr)2 + OiPr", "what": "Loss of OiPr from triisopropoxoaluminium as a radical, in the gas", "ligands": {"OiPr": "isopropoxo"}, "about": "Each species is calculated as one uncharged molecule in vacuum, in its lowest form found, whatever its form in a real solid, liquid or vapour. Molecules are chosen to fill series, and some have never been made.", "series": ["Loss of OiPr from M(OiPr)3 as a radical, in the gas", "Loss of X from Al(OiPr)2X as a radical, in the gas", "Loss of X from AlX3 as a radical, in the gas", "Loss of OiPr from Al(OiPr)2Z as a radical, in the gas", "Loss of OiPr from Al(OiPr)Z2 as a radical, in the gas", "Loss of OiPr from Al(OiPr)ₙ(NMe2)₃₋ₙ as a radical, in the gas", "Loss of OiPr from Al(OiPr)ₙCl₃₋ₙ as a radical, in the gas"], "method": {"program": "The DFT code, in Gaussian basis sets, with all electrons and scalar relativity (X2C).", "structures": "Shapes, conformers and spins were searched with the learned potential OrbMol-v2. The lowest few of each spin were then relaxed in PBE0-D3(BJ), which also gave the harmonic vibrations. That used x2c-TZVPPall on C and H, and the energies' basis on other atoms.", "energies": "Single points on those structures, each with a search for lower electronic states, in x2c-TZVPPall (quadruple zeta from K on) with added diffuse functions, and with no counterpoise correction. Open shells are unrestricted, and so is a singlet where that lowers it. Each species has the spin that is lowest in ωB97M-V, which is the main method. ωB97M(2) is a double hybrid.", "CCSD(T)": "On restricted Hartree–Fock orbitals, in x2c-TZVPPall, plus MP2's change on going to x2c-QZVPPall with added diffuse functions. Hf to Hg instead have cc-pwCVTZ-PP and cc-pwCVQZ-PP, with core potentials. The valence is correlated, with any shells just under it, and the rest is frozen. It isn't extrapolated to a complete basis.", "thermal_terms": "An ideal gas at 1 bar, of rigid rotors with PBE0-D3(BJ)'s unscaled harmonic vibrations. The entropy of modes under about 100 cm⁻¹ is damped by Grimme's formula. Only one conformer counts, so entropies and free energies of floppy molecules are rough. All the methods share these terms, and the spin–orbit shift.", "charges_and_bond_orders": "Intrinsic charges and spin populations come from the DFT code's own form of intrinsic atomic orbitals, and bond orders are Wiberg–Mayer indices in similar orbitals.", "spin_orbit_coupling": "Only degenerate radicals' first-order lowering is counted, from their PBE0 orbitals, or for a free atom from the DFT code's built-in PBE atom."}, "check_against_measurements": "This reaction counts as unchecked, as the check had too few cases like it. On 36 measured main-group bond enthalpies (nearly all to H, halogens or alkyls, and none of them to Ga or In), ωB97M-V is off by a mean of 10 kJ/mol (3.1%), and passes the marks that were set beforehand.", "check_of_the_search": "Of 139 random reactions that were searched again, with 2.5 times the effort and other random starts, 0 of 263 species and 2 of 32 saddles came out over 4 kJ/mol lower. The largest fall in a barrier was 41 kJ/mol (13%). The reaction enthalpies moved by a mean of 0.1 kJ/mol (0.04%). That leaves out 1 whose repeat hadn't ended.", "products_less_reactants": {"enthalpy_at_298_K_kJ_per_mol": {"ωB97M-V": 494.5, "PBE0-D3(BJ)": 459.5, "r²SCAN-D4": 458.1, "ωB97M(2)": 485.6, "CCSD(T)": 493.3}, "agreement": "The 5 values agree on its sign. They span 36 kJ/mol, or 7% of ωB97M-V's.", "its_parts_kJ_per_mol": {"ωB97M-V electronic energy": 506.8, "spin–orbit shift": 0.0, "PBE0-D3(BJ) zero-point energy": -13.7, "heating to 298 K": 1.3}, "PBE0-D3(BJ)_entropy_at_298_K_J_per_mol_K": 213, "ωB97M-V_Gibbs_energy_at_1_bar_kJ_per_mol": {"298 K": 431, "500 K": 385, "700 K": 339}, "D3(BJ)_dispersion's_part_of_PBE0's_value_kJ_per_mol": 12.6}, "the_broken_bond_in_PBE0-D3(BJ)": {"ligand": "OiPr", "distances_Å": {"Al–O": 1.684}, "bond_order": 0.8, "relaxed_force_constant_N_per_m": 405, "ligand's_intrinsic_charge_e": -0.47, "ligand's_Bader_charge_e": -0.84, "electronic_energy_to_part_the_unrelaxed_fragments_kJ_per_mol": 478, "their_relaxation_afterwards_kJ_per_mol": {"the rest": -2, "the ligand": -5}}, "ceilings_on_the_rate": {"method": "A rough ceiling, as no path was searched: the equilibrium constant, times the rate at which the two products would rejoin if every collision of hard spheres 5 Å across did so, and at most kT/h. A barrier to rejoining, a change of spin or the need to line up makes the real rate lower, perhaps by powers of ten. It's the forward rate alone, in the high-pressure limit, so a small molecule at a reactor's pressure can be far slower, and a surface far faster. The rates aren't checked against measurements, and an error of 10 kJ/mol changes one 8-fold at 300 °C. The methods share their entropies, whose error can be tenfold too, and isn't in the spread.", "200 °C": {"log10_of_the_rate_per_s": {"ωB97M-V": -33.4, "PBE0-D3(BJ)": -29.6, "r²SCAN-D4": -29.4, "ωB97M(2)": -32.5, "CCSD(T)": -33.3}, "spread_across_methods_in_powers_of_ten": 4.0, "in_ωB97M-V": {"set_by": "the products' parting", "ΔH_kJ_per_mol": 493, "log10_of_the_prefactor_of_exp(−ΔH/RT)_per_s": 21.0}}, "300 °C": {"log10_of_the_rate_per_s": {"ωB97M-V": -23.8, "PBE0-D3(BJ)": -20.7, "r²SCAN-D4": -20.5, "ωB97M(2)": -23.0, "CCSD(T)": -23.7}, "spread_across_methods_in_powers_of_ten": 3.3, "in_ωB97M-V": {"set_by": "the products' parting", "ΔH_kJ_per_mol": 492, "log10_of_the_prefactor_of_exp(−ΔH/RT)_per_s": 21.0}}, "400 °C": {"log10_of_the_rate_per_s": {"ωB97M-V": -17.1, "PBE0-D3(BJ)": -14.4, "r²SCAN-D4": -14.3, "ωB97M(2)": -16.4, "CCSD(T)": -17.0}, "spread_across_methods_in_powers_of_ten": 2.8, "in_ωB97M-V": {"set_by": "the products' parting", "ΔH_kJ_per_mol": 491, "log10_of_the_prefactor_of_exp(−ΔH/RT)_per_s": 21.0}}}, "species": [{"species": "Al(OiPr)3", "name": "triisopropoxoaluminium", "formula": "C9H21AlO3", "spin": "singlet", "starts_relaxed": {"by the learned potential": 52, "by DFT, until clearly higher": 2}, "in_PBE0-D3(BJ)": {"bonds_to_the_centre": [{"ligand": "OiPr", "count": 3, "distances_Å": {"Al–O": 1.684}, "bond_order": 0.8, "relaxed_force_constant_N_per_m": 405, "ligand's_intrinsic_charge_e": -0.47}], "angles_degrees": {"O–Al–O": [120]}, "centre's_charge_e": {"intrinsic": 1.41, "Bader": 2.52}, "dipole_moment_D": 0.01, "highest_filled_level_eV": -7.8, "orbital_gap_eV": 7.45, "zero_point_energy_kJ_per_mol": 777.9, "entropy_at_298_K_J_per_mol_K": 552, "strongest_harmonic_infrared_bands_[cm⁻¹,km/mol]": [[1054, 268], [1210, 862], [3016, 128], [3121, 163], [3128, 150]], "atoms_Å": "Al 0.000 0.000 0.000; C 1.163 -3.183 -0.025; C 0.601 -2.482 -1.246; C 1.699 -1.982 -2.166; O -0.249 -1.423 -0.865; H 1.763 -4.049 -0.311; H 1.800 -2.498 0.543; H 0.355 -3.527 0.623; H -0.022 -3.193 -1.802; H 2.344 -1.278 -1.632; H 2.317 -2.808 -2.523; H 1.270 -1.475 -3.032; C 1.911 2.748 0.553; C 2.046 1.453 1.333; C 1.374 1.539 2.690; O 1.533 0.370 0.591; H 0.855 2.984 0.397; H 2.397 2.658 -0.420; H 2.372 3.579 1.090; H 3.113 1.246 1.484; H 0.309 1.756 2.568; H 1.479 0.595 3.227; H 1.817 2.331 3.298; C -2.811 1.042 -1.588; C -2.649 1.025 -0.079; C -3.339 -0.171 0.549; O -1.284 1.054 0.275; H -3.865 1.093 -1.868; H -2.385 0.133 -2.022; H -2.300 1.907 -2.015; H -3.093 1.940 0.330; H -4.411 -0.160 0.339; H -3.202 -0.165 1.632; H -2.921 -1.099 0.148"}}, {"species": "Al(OiPr)2", "name": "diisopropoxoaluminium", "formula": "C6H14AlO2", "spin": "doublet", "⟨S²⟩_in_ωB97M-V": 0.751, "starts_relaxed": {"by the learned potential": 44, "by DFT, until clearly higher": 3}, "in_PBE0-D3(BJ)": {"bonds_to_the_centre": [{"ligand": "OiPr", "count": 2, "distances_Å": {"Al–O": 1.694}, "bond_order": 0.83, "relaxed_force_constant_N_per_m": 363, "ligand's_intrinsic_charge_e": -0.48}], "angles_degrees": {"O–Al–O": [120]}, "centre's_charge_e": {"intrinsic": 0.95, "Bader": 1.7}, "centre's_intrinsic_spin_population": 0.88, "dipole_moment_D": 1.04, "highest_filled_level_eV": -5.85, "orbital_gap_eV": 3.52, "zero_point_energy_kJ_per_mol": 516.3, "entropy_at_298_K_J_per_mol_K": 464, "strongest_harmonic_infrared_bands_[cm⁻¹,km/mol]": [[1068, 129], [1178, 182], [1197, 213], [1208, 119], [3130, 144]], "atoms_Å": "Al 0.000 0.000 0.000; C 3.250 -0.259 -2.118; C 2.353 -1.120 -1.251; C 3.146 -2.127 -0.441; O 1.627 -0.288 -0.376; H 3.823 -0.873 -2.816; H 2.658 0.456 -2.693; H 3.948 0.301 -1.492; H 1.659 -1.667 -1.904; H 3.839 -1.608 0.225; H 2.480 -2.739 0.169; H 3.720 -2.787 -1.094; C 1.255 1.266 2.927; C 0.332 2.033 1.999; C 1.089 3.043 1.158; O -0.394 1.145 1.175; H 1.767 1.943 3.615; H 0.689 0.542 3.515; H 2.011 0.730 2.347; H -0.410 2.567 2.605; H 1.844 2.536 0.551; H 1.593 3.777 1.790; H 0.406 3.573 0.493"}}, {"species": "OiPr", "name": "isopropoxyl radical", "formula": "C3H7O", "smiles": "CC(C)[O]", "spin": "doublet", "⟨S²⟩_in_ωB97M-V": 0.754}], "run_times": ["search over shapes, conformers and spins, with the learned potential OrbMol-v2, 3 runs (11 to 34 atoms): 14 to 486 s each on 4 vCPUs (AMD EPYC).", "PBE0-D3(BJ) relaxations and vibrations, in the DFT code (34 atoms): 280 s on 16 vCPUs (AMD EPYC).", "single points in four functionals, with PBE0's charges and bond orders, in the DFT code (34 atoms): 145 s on 16 vCPUs (AMD EPYC).", "PBE0-D3(BJ) relaxations and vibrations, in the DFT code (23 atoms): 282 s on 8 vCPUs (AMD EPYC).", "single points in four functionals, with PBE0's charges and bond orders, in the DFT code (23 atoms): 96 s on 8 vCPUs (AMD EPYC).", "PBE0-D3(BJ) relaxations and vibrations, in the DFT code (11 atoms): 35 s on 4 vCPUs (AMD EPYC).", "single points in four functionals, with PBE0's charges and bond orders, in the DFT code (11 atoms): 49 s on 4 vCPUs (AMD EPYC).", "CCSD(T) in a triple-zeta basis, and MP2 in a quadruple-zeta one, in the DFT code, 2 runs (23 to 34 atoms): 46 to 48 s each on one H200.", "CCSD(T) in a triple-zeta basis, and MP2 in a quadruple-zeta one, in the DFT code (11 atoms): 95 s on 8 vCPUs (AMD EPYC).", "PBE0-D3(BJ) single points of the two unrelaxed fragments, in the DFT code (23 atoms): 12 s on 8 vCPUs (AMD EPYC)."]}